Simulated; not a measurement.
{"material": "amorphous Y₀.₇Mg₀.₃O₁.₃₅ on GaN", "family": "amorphous insulators on GaN and silicon carbide", "design": {"channel": "GaN", "host": "Y", "guest": "Mg", "share": 0.3, "nitrogen": 0}, "what": "one periodic stack of amorphous Y₀.₇Mg₀.₃O₁.₃₅ and GaN(0001), with two interfaces", "formula": "Ga120Mg14Y32H18N120O71", "method": "Quenched from the melt with the learned potential PET-MAD, and partly relaxed in r²SCAN with the channel's inner planes held. The barriers use this stack's line-up, HSE06 edges for the channel, and dielectric-dependent PBE0 edges for the vibrating glass. The channel is two mirrored halves, whose backs are capped with hydrogen and face each other across a gap.", "check_against_measurements": {"summary": "Barriers for holes were compared with 18 photoemission values from three groups, mostly of simple oxides on GaN. A change of insulator within one group's values was 0.63 eV off, against 1.03 eV for predicting no change, but among the metal oxides alone it was hardly better than predicting no change. Barriers for electrons failed the same check (1.6 eV off, no better than no change), and oxynitrides, the interface's own dipole and the other properties are unchecked.", "properties": {"barrier for holes": {"bar": "missed, with an error in a change of 0.63 eV, where 0.5 was allowed and predicting no change gives 1.03", "least_change_taken_as_resolved": "0.65 eV"}}, "failed": {"barrier for electrons": "an error in a change of 1.63 eV, against a bar of 0.50 and 1.60 for predicting no change"}}, "known_limit": "Against 12 measured cases on GaN and SiC, ten of this method's conduction edges were within about 0.8 eV, as often high as low. MgO's was about 3 eV too low, and that of an oxide of Al and Ti 1.5 eV too high. So a change in the barrier for electrons between insulators was no better than predicting none.", "caveats": ["By our own rule, a cell is partly crystallised if its cations' strongest Bragg peak is over half a perfect crystal's. Glassy ones have 0.15 to 0.4 of it, and some lie between.", "The hybrid's gaps of these glasses can miss those of real films by about 2 eV either way. Silica's is 9.9 eV against a measured 8.9 (Afanas'ev and Stesmans, 2000), and MgO's barriers on GaN are 2.3 eV for holes and 0.1 for electrons, against a measured 1.2 and 2.8 (Supardan and colleagues, 2019)."], "quench_ps": 13.8, "partly_crystallised": false, "strongest_bragg_peak_of_the_cations": 0.274, "barriers_ev": {"electrons": 1.616, "holes": 0.872}, "r2scan_gap_at_one_k_point_ev": 2.307, "largest_force_left_ev_angstrom": 0.043, "structure_from_learned_potential": {"lattice_angstrom": [[9.567, 5.524, 0.0], [-9.567, 5.524, 0.0], [0.0, 0.0, 47.467]], "sites_fractional": [["Ga", 0.9956, 0.4998, 0.5913], ["Ga", 0.1715, 0.8363, 0.5931], ["Ga", 0.0009, 0.9995, 0.5816], ["Ga", 0.1645, 0.3282, 0.5909], ["Ga", 0.3278, 0.6601, 0.5915], ["Ga", 0.3305, 0.1591, 0.5889], ["Ga", 0.4991, 0.5002, 0.5921], ["Ga", 0.6644, 0.8325, 0.5946], ["Ga", 0.5, 0.9959, 0.59], ["Ga", 0.6614, 0.3412, 0.5915], ["Ga", 0.8355, 0.6688, 0.5902], ["Ga", 0.836, 0.1731, 0.5925], ["N", 0.1643, 0.6671, 0.5781], ["N", 0.3343, 0.9949, 0.5764], ["N", 0.1665, 0.1661, 0.5752], ["N", 0.3312, 0.4963, 0.5779], ["N", 0.4991, 0.8273, 0.578], ["N", 0.4931, 0.3329, 0.577], ["N", 0.6663, 0.668, 0.5785], ["N", 0.8316, 0.0009, 0.5788], ["N", 0.6671, 0.1705, 0.5789], ["N", 0.8306, 0.501, 0.577], ["N", 0.0055, 0.8344, 0.5769], ["N", 0.0005, 0.3347, 0.5775], ["Ga", 0.1666, 0.6669, 0.537], ["Ga", 0.3332, 0.9985, 0.536], ["Ga", 0.1689, 0.1692, 0.5346], ["Ga", 0.3336, 0.4999, 0.5367], ["Ga", 0.4998, 0.8319, 0.5369], ["Ga", 0.4998, 0.3341, 0.5362], ["Ga", 0.666, 0.6667, 0.5371], ["Ga", 0.83, 0.9999, 0.536], ["Ga", 0.6667, 0.1678, 0.5371], ["Ga", 0.833, 0.4996, 0.5363], ["Ga", 0.0013, 0.831, 0.5353], ["Ga", 0.0001, 0.3338, 0.5366], ["N", 0.0, 0.5, 0.5229], ["N", 0.1667, 0.8333, 0.5229], ["N", 0.0, 0.0, 0.5229], ["N", 0.1667, 0.3333, 0.5229], ["N", 0.3333, 0.6667, 0.5229], ["N", 0.3333, 0.1667, 0.5229], ["N", 0.5, 0.5, 0.5229], ["N", 0.6667, 0.8333, 0.5229], ["N", 0.5, 0.0, 0.5229], ["N", 0.6667, 0.3333, 0.5229], ["N", 0.8333, 0.6667, 0.5229], ["N", 0.8333, 0.1667, 0.5229], ["Ga", 0.0, 0.5, 0.4817], ["Ga", 0.1667, 0.8333, 0.4817], ["Ga", 0.0, 0.0, 0.4817], ["Ga", 0.1667, 0.3333, 0.4817], ["Ga", 0.3333, 0.6667, 0.4817], ["Ga", 0.3333, 0.1667, 0.4817], ["Ga", 0.5, 0.5, 0.4817], ["Ga", 0.6667, 0.8333, 0.4817], ["Ga", 0.5, 0.0, 0.4817], ["Ga", 0.6667, 0.3333, 0.4817], ["Ga", 0.8333, 0.6667, 0.4817], ["Ga", 0.8333, 0.1667, 0.4817], ["N", 0.1667, 0.6667, 0.4682], ["N", 0.3333, 1.0, 0.4682], ["N", 0.1667, 0.1667, 0.4682], ["N", 0.3333, 0.5, 0.4682], ["N", 0.5, 0.8333, 0.4682], ["N", 0.5, 0.3333, 0.4682], ["N", 0.6667, 0.6667, 0.4682], ["N", 0.8333, 1.0, 0.4682], ["N", 0.6667, 0.1667, 0.4682], ["N", 0.8333, 0.5, 0.4682], ["N", 0.0, 0.8333, 0.4682], ["N", 1.0, 0.3333, 0.4682], ["Ga", 0.1667, 0.6667, 0.427], ["Ga", 0.3333, 1.0, 0.427], ["Ga", 0.1667, 0.1667, 0.427], ["Ga", 0.3333, 0.5, 0.427], ["Ga", 0.5, 0.8333, 0.427], ["Ga", 0.5, 0.3333, 0.427], ["Ga", 0.6667, 0.6667, 0.427], ["Ga", 0.8333, 1.0, 0.427], ["Ga", 0.6667, 0.1667, 0.427], ["Ga", 0.8333, 0.5, 0.427], ["Ga", 0.0, 0.8333, 0.427], ["Ga", 1.0, 0.3333, 0.427], ["N", 0.0, 0.5, 0.4135], ["N", 0.1667, 0.8333, 0.4135], ["N", 0.0, 0.0, 0.4135], ["N", 0.1667, 0.3333, 0.4135], ["N", 0.3333, 0.6667, 0.4135], ["N", 0.3333, 0.1667, 0.4135], ["N", 0.5, 0.5, 0.4135], ["N", 0.6667, 0.8333, 0.4135], ["N", 0.5, 0.0, 0.4135], ["N", 0.6667, 0.3333, 0.4135], ["N", 0.8333, 0.6667, 0.4135], ["N", 0.8333, 0.1667, 0.4135], ["Ga", 0.0, 0.5, 0.3722], ["Ga", 0.1667, 0.8333, 0.3722], ["Ga", 0.0, 0.0, 0.3722], ["Ga", 0.1667, 0.3333, 0.3722], ["Ga", 0.3333, 0.6667, 0.3722], ["Ga", 0.3333, 0.1667, 0.3722], ["Ga", 0.5, 0.5, 0.3722], ["Ga", 0.6667, 0.8333, 0.3722], ["Ga", 0.5, 0.0, 0.3722], ["Ga", 0.6667, 0.3333, 0.3722], ["Ga", 0.8333, 0.6667, 0.3722], ["Ga", 0.8333, 0.1667, 0.3722], ["N", 0.1667, 0.6667, 0.3588], ["N", 0.3333, 1.0, 0.3588], ["N", 0.1667, 0.1667, 0.3588], ["N", 0.3333, 0.5, 0.3588], ["N", 0.5, 0.8333, 0.3588], ["N", 0.5, 0.3333, 0.3588], ["N", 0.6667, 0.6667, 0.3588], ["N", 0.8333, 1.0, 0.3588], ["N", 0.6667, 0.1667, 0.3588], ["N", 0.8333, 0.5, 0.3588], ["N", 0.0, 0.8333, 0.3588], ["N", 1.0, 0.3333, 0.3588], ["H", 0.3333, 1.0, 0.3373], ["H", 0.1667, 0.1667, 0.3373], ["H", 0.3333, 0.5, 0.3373], ["H", 0.5, 0.8333, 0.3373], ["H", 0.6667, 0.6667, 0.3373], ["H", 0.6667, 0.1667, 0.3373], ["H", 0.8333, 0.5, 0.3373], ["H", 0.0, 0.8333, 0.3373], ["H", 1.0, 0.3333, 0.3373], ["Ga", 0.0018, 0.4998, 0.0066], ["Ga", 0.168, 0.8364, 0.9976], ["Ga", 0.9975, 0.9981, 0.999], ["Ga", 0.1671, 0.3312, 0.9995], ["Ga", 0.3364, 0.659, 0.9979], ["Ga", 0.3304, 0.1711, 0.0023], ["Ga", 0.5086, 0.5048, 0.0006], ["Ga", 0.6675, 0.8342, 0.9988], ["Ga", 0.4954, 0.9976, 0.996], ["Ga", 0.6645, 0.3306, 0.0072], ["Ga", 0.8365, 0.6722, 0.9986], ["Ga", 0.8328, 0.162, 0.9985], ["N", 0.1694, 0.6686, 0.0121], ["N", 0.3338, 0.0014, 0.0124], ["N", 0.1616, 0.1648, 0.0146], ["N", 0.3356, 0.4959, 0.0136], ["N", 0.497, 0.833, 0.0119], ["N", 0.5019, 0.3352, 0.0153], ["N", 0.6722, 0.6712, 0.0142], ["N", 0.8321, 0.9989, 0.0139], ["N", 0.664, 0.1624, 0.0123], ["N", 0.8332, 0.5002, 0.013], ["N", 0.0043, 0.8339, 0.0134], ["N", 0.9984, 0.3314, 0.0134], ["Ga", 0.1699, 0.6698, 0.0546], ["Ga", 0.3337, 0.9996, 0.0539], ["Ga", 0.165, 0.1659, 0.0549], ["Ga", 0.3335, 0.4995, 0.0544], ["Ga", 0.5002, 0.8335, 0.0534], ["Ga", 0.4986, 0.3339, 0.0561], ["Ga", 0.6676, 0.6682, 0.0546], ["Ga", 0.8334, 0.9989, 0.0544], ["Ga", 0.666, 0.1631, 0.0547], ["Ga", 0.8335, 0.5022, 0.0559], ["Ga", 0.0013, 0.8344, 0.0541], ["Ga", 0.9999, 0.3309, 0.0551], ["N", 0.0, 0.5, 0.0682], ["N", 0.1667, 0.8333, 0.0682], ["N", 0.0, 0.0, 0.0682], ["N", 0.1667, 0.3333, 0.0682], ["N", 0.3333, 0.6667, 0.0682], ["N", 0.3333, 0.1667, 0.0682], ["N", 0.5, 0.5, 0.0682], ["N", 0.6667, 0.8333, 0.0682], ["N", 0.5, 0.0, 0.0682], ["N", 0.6667, 0.3333, 0.0682], ["N", 0.8333, 0.6667, 0.0682], ["N", 0.8333, 0.1667, 0.0682], ["Ga", 0.0, 0.5, 0.1094], ["Ga", 0.1667, 0.8333, 0.1094], ["Ga", 0.0, 0.0, 0.1094], ["Ga", 0.1667, 0.3333, 0.1094], ["Ga", 0.3333, 0.6667, 0.1094], ["Ga", 0.3333, 0.1667, 0.1094], ["Ga", 0.5, 0.5, 0.1094], ["Ga", 0.6667, 0.8333, 0.1094], ["Ga", 0.5, 0.0, 0.1094], ["Ga", 0.6667, 0.3333, 0.1094], ["Ga", 0.8333, 0.6667, 0.1094], ["Ga", 0.8333, 0.1667, 0.1094], ["N", 0.1667, 0.6667, 0.1229], ["N", 0.3333, 1.0, 0.1229], ["N", 0.1667, 0.1667, 0.1229], ["N", 0.3333, 0.5, 0.1229], ["N", 0.5, 0.8333, 0.1229], ["N", 0.5, 0.3333, 0.1229], ["N", 0.6667, 0.6667, 0.1229], ["N", 0.8333, 1.0, 0.1229], ["N", 0.6667, 0.1667, 0.1229], ["N", 0.8333, 0.5, 0.1229], ["N", 0.0, 0.8333, 0.1229], ["N", 1.0, 0.3333, 0.1229], ["Ga", 0.1667, 0.6667, 0.1641], ["Ga", 0.3333, 1.0, 0.1641], ["Ga", 0.1667, 0.1667, 0.1641], ["Ga", 0.3333, 0.5, 0.1641], ["Ga", 0.5, 0.8333, 0.1641], ["Ga", 0.5, 0.3333, 0.1641], ["Ga", 0.6667, 0.6667, 0.1641], ["Ga", 0.8333, 1.0, 0.1641], ["Ga", 0.6667, 0.1667, 0.1641], ["Ga", 0.8333, 0.5, 0.1641], ["Ga", 0.0, 0.8333, 0.1641], ["Ga", 1.0, 0.3333, 0.1641], ["N", 0.0, 0.5, 0.1776], ["N", 0.1667, 0.8333, 0.1776], ["N", 0.0, 0.0, 0.1776], ["N", 0.1667, 0.3333, 0.1776], ["N", 0.3333, 0.6667, 0.1776], ["N", 0.3333, 0.1667, 0.1776], ["N", 0.5, 0.5, 0.1776], ["N", 0.6667, 0.8333, 0.1776], ["N", 0.5, 0.0, 0.1776], ["N", 0.6667, 0.3333, 0.1776], ["N", 0.8333, 0.6667, 0.1776], ["N", 0.8333, 0.1667, 0.1776], ["Ga", 0.0, 0.5, 0.2189], ["Ga", 0.1667, 0.8333, 0.2189], ["Ga", 0.0, 0.0, 0.2189], ["Ga", 0.1667, 0.3333, 0.2189], ["Ga", 0.3333, 0.6667, 0.2189], ["Ga", 0.3333, 0.1667, 0.2189], ["Ga", 0.5, 0.5, 0.2189], ["Ga", 0.6667, 0.8333, 0.2189], ["Ga", 0.5, 0.0, 0.2189], ["Ga", 0.6667, 0.3333, 0.2189], ["Ga", 0.8333, 0.6667, 0.2189], ["Ga", 0.8333, 0.1667, 0.2189], ["N", 0.1667, 0.6667, 0.2323], ["N", 0.3333, 1.0, 0.2323], ["N", 0.1667, 0.1667, 0.2323], ["N", 0.3333, 0.5, 0.2323], ["N", 0.5, 0.8333, 0.2323], ["N", 0.5, 0.3333, 0.2323], ["N", 0.6667, 0.6667, 0.2323], ["N", 0.8333, 1.0, 0.2323], ["N", 0.6667, 0.1667, 0.2323], ["N", 0.8333, 0.5, 0.2323], ["N", 0.0, 0.8333, 0.2323], ["N", 1.0, 0.3333, 0.2323], ["H", 0.3333, 1.0, 0.2538], ["H", 0.1667, 0.1667, 0.2538], ["H", 0.3333, 0.5, 0.2538], ["H", 0.5, 0.8333, 0.2538], ["H", 0.6667, 0.6667, 0.2538], ["H", 0.6667, 0.1667, 0.2538], ["H", 0.8333, 0.5, 0.2538], ["H", 0.0, 0.8333, 0.2538], ["H", 1.0, 0.3333, 0.2538], ["O", 0.1158, 0.8496, 0.6907], ["O", 0.4074, 0.2498, 0.9093], ["Y", 0.2179, 0.7438, 0.7134], ["O", 0.7989, 0.1858, 0.8165], ["Y", 0.9447, 0.599, 0.8744], ["O", 0.2726, 0.3017, 0.7369], ["O", 0.3416, 0.2108, 0.965], ["Mg", 0.9487, 0.9037, 0.8872], ["O", 0.9836, 0.2317, 0.686], ["O", 0.6902, 0.1236, 0.6874], ["Y", 0.3569, 0.393, 0.9378], ["O", 0.4396, 0.1534, 0.6762], ["O", 0.001, 0.3081, 0.7642], ["O", 0.8312, 0.6308, 0.6894], ["Y", 0.1753, 0.4708, 0.8796], ["O", 0.7703, 0.8553, 0.8021], ["O", 0.4723, 0.7561, 0.8037], ["Y", 0.8405, 0.157, 0.7239], ["O", 0.4516, 0.1783, 0.7882], ["Mg", 0.3887, 0.9821, 0.7814], ["Mg", 0.6655, 0.9503, 0.8128], ["O", 0.6626, 0.8303, 0.9604], ["O", 0.9941, 0.0719, 0.7296], ["Y", 0.3318, 0.0699, 0.9361], ["Y", 0.1038, 0.1797, 0.7681], ["O", 0.085, 0.0009, 0.792], ["Mg", 0.7111, 0.6975, 0.7764], ["O", 0.8577, 0.6793, 0.961], ["O", 0.8414, 0.1779, 0.6316], ["Y", 0.6412, 0.1802, 0.6473], ["O", 0.9039, 0.7205, 0.9036], ["O", 0.9935, 0.9895, 0.9609], ["O", 0.8306, 0.8931, 0.6796], ["O", 0.9873, 0.4011, 0.856], ["Y", 0.7976, 0.5133, 0.729], ["O", 0.4835, 0.0007, 0.9564], ["O", 0.319, 0.6224, 0.9603], ["Y", 0.3695, 0.2885, 0.6531], ["O", 0.7134, 0.2634, 0.739], ["O", 0.154, 0.5919, 0.7953], ["Y", 0.0018, 0.6665, 0.6574], ["O", 0.8649, 0.6984, 0.6279], ["O", 0.8519, 0.4625, 0.7973], ["O", 0.7564, 0.8639, 0.9029], ["Y", 0.6625, 0.9854, 0.9316], ["O", 0.6576, 0.9394, 0.7263], ["Mg", 0.1324, 0.5124, 0.756], ["O", 0.5218, 0.6168, 0.7599], ["O", 0.4097, 0.8722, 0.6848], ["Y", 0.62, 0.892, 0.6809], ["O", 0.6817, 0.8391, 0.6332], ["Y", 0.4465, 0.5512, 0.8155], ["Y", 0.6797, 0.2345, 0.7851], ["Mg", 0.3447, 0.8211, 0.6456], ["O", 0.8283, 0.149, 0.9608], ["O", 0.9316, 0.702, 0.8313], ["O", 0.1516, 0.2925, 0.6288], ["Y", 0.2572, 0.1033, 0.8214], ["O", 0.6163, 0.5048, 0.7957], ["O", 0.5087, 0.5568, 0.9058], ["Mg", 0.3029, 0.7308, 0.8209], ["O", 0.1553, 0.321, 0.9614], ["O", 0.1288, 0.617, 0.8998], ["O", 0.2905, 0.1194, 0.6256], ["Y", 0.6959, 0.6842, 0.9346], ["O", 0.572, 0.4316, 0.7268], ["O", 0.5024, 0.9826, 0.6286], ["O", 0.8311, 0.1548, 0.9038], ["O", 0.3537, 0.2652, 0.853], ["Y", 0.5673, 0.7642, 0.8747], ["O", 0.0356, 0.6122, 0.7438], ["Mg", 0.2341, 0.9966, 0.6614], ["Y", 0.496, 0.8047, 0.7578], ["Y", 0.0807, 0.4103, 0.6563], ["O", 0.5343, 0.6662, 0.6833], ["O", 0.1824, 0.847, 0.9576], ["O", 0.1826, 0.8348, 0.6327], ["Y", 0.0329, 0.704, 0.7877], ["O", 0.5794, 0.0102, 0.782], ["Mg", 0.396, 0.5725, 0.654], ["O", 0.3627, 0.9192, 0.7428], ["Mg", 0.0127, 0.8387, 0.9404], ["O", 0.2505, 0.875, 0.8098], ["Mg", 0.2162, 0.1634, 0.8838], ["O", 0.1237, 0.0083, 0.9125], ["O", 0.2872, 0.4108, 0.6794], ["Y", 0.5078, 0.0872, 0.7128], ["O", 0.9788, 0.4935, 0.6296], ["Y", 0.9585, 0.0786, 0.6526], ["O", 0.5977, 0.5953, 0.8485], ["O", 0.3084, 0.643, 0.6305], ["Mg", 0.7437, 0.532, 0.826], ["Mg", 0.9403, 0.8961, 0.8219], ["O", 0.1761, 0.3023, 0.9029], ["O", 0.1123, 0.5833, 0.6814], ["Y", 0.4226, 0.5197, 0.7182], ["Y", 0.7052, 0.6714, 0.6565], ["O", 0.3057, 0.6238, 0.7348], ["Y", 0.0021, 0.1597, 0.9347], ["O", 0.7327, 0.417, 0.8627], ["O", 0.6301, 0.3481, 0.6293], ["Y", 0.7711, 0.1906, 0.8639], ["O", 0.6437, 0.9669, 0.8535], ["O", 0.0672, 0.0125, 0.8537], ["O", 0.3329, 0.6073, 0.8497], ["O", 0.8612, 0.7149, 0.7515], ["Y", 0.9892, 0.386, 0.8102], ["Y", 0.948, 0.8633, 0.7132], ["Y", 0.287, 0.7452, 0.9323], ["O", 0.1504, 0.1101, 0.6727], ["O", 0.2832, 0.3231, 0.7973], ["O", 0.4706, 0.8375, 0.9067], ["Y", 0.458, 0.3591, 0.7669], ["Mg", 0.1498, 0.2265, 0.7032], ["O", 0.4982, 0.5065, 0.6318], ["Y", 0.5337, 0.4105, 0.8767], ["O", 0.5415, 0.5128, 0.9631]]}, "structure_after_r2scan": {"lattice_angstrom": [[9.567, 5.524, 0.0], [-9.567, 5.524, 0.0], [0.0, 0.0, 47.467]], "sites_fractional": [["Ga", 0.997, 0.4988, 0.5929], ["Ga", 0.1733, 0.8376, 0.5931], ["Ga", 0.0004, 0.9984, 0.5822], ["Ga", 0.1646, 0.3302, 0.5908], ["Ga", 0.3304, 0.6622, 0.5914], ["Ga", 0.3322, 0.162, 0.5896], ["Ga", 0.5031, 0.5008, 0.592], ["Ga", 0.6601, 0.8281, 0.5949], ["Ga", 0.4982, 0.9952, 0.5911], ["Ga", 0.6632, 0.34, 0.5916], ["Ga", 0.8377, 0.6691, 0.5901], ["Ga", 0.8331, 0.1674, 0.5927], ["N", 0.1649, 0.6667, 0.5786], ["N", 0.3346, 0.9974, 0.5767], ["N", 0.1662, 0.1663, 0.5759], ["N", 0.3335, 0.4972, 0.5781], ["N", 0.4991, 0.8287, 0.5778], ["N", 0.4958, 0.3335, 0.577], ["N", 0.6688, 0.6683, 0.5782], ["N", 0.8293, 0.9959, 0.5789], ["N", 0.6661, 0.1685, 0.5789], ["N", 0.8335, 0.5007, 0.5775], ["N", 0.007, 0.8347, 0.5767], ["N", 0.998, 0.3328, 0.578], ["Ga", 0.1663, 0.6666, 0.5373], ["Ga", 0.3334, 0.9989, 0.5363], ["Ga", 0.1689, 0.1691, 0.5351], ["Ga", 0.334, 0.5001, 0.5369], ["Ga", 0.4997, 0.8324, 0.537], ["Ga", 0.5, 0.3341, 0.5364], ["Ga", 0.6664, 0.6671, 0.5371], ["Ga", 0.8296, 0.9992, 0.5364], ["Ga", 0.6662, 0.1673, 0.5374], ["Ga", 0.8335, 0.4994, 0.5367], ["Ga", 0.0016, 0.8313, 0.5354], ["Ga", 0.9995, 0.3338, 0.537], ["N", 0.0, 0.5, 0.5229], ["N", 0.1667, 0.8333, 0.5229], ["N", 0.0, 0.0, 0.5229], ["N", 0.1667, 0.3333, 0.5229], ["N", 0.3333, 0.6667, 0.5229], ["N", 0.3333, 0.1667, 0.5229], ["N", 0.5, 0.5, 0.5229], ["N", 0.6667, 0.8333, 0.5229], ["N", 0.5, 0.0, 0.5229], ["N", 0.6667, 0.3333, 0.5229], ["N", 0.8333, 0.6667, 0.5229], ["N", 0.8333, 0.1667, 0.5229], ["Ga", 0.0, 0.5, 0.4817], ["Ga", 0.1667, 0.8333, 0.4817], ["Ga", 0.0, 0.0, 0.4817], ["Ga", 0.1667, 0.3333, 0.4817], ["Ga", 0.3333, 0.6667, 0.4817], ["Ga", 0.3333, 0.1667, 0.4817], ["Ga", 0.5, 0.5, 0.4817], ["Ga", 0.6667, 0.8333, 0.4817], ["Ga", 0.5, 0.0, 0.4817], ["Ga", 0.6667, 0.3333, 0.4817], ["Ga", 0.8333, 0.6667, 0.4817], ["Ga", 0.8333, 0.1667, 0.4817], ["N", 0.1667, 0.6667, 0.4682], ["N", 0.3333, 1.0, 0.4682], ["N", 0.1667, 0.1667, 0.4682], ["N", 0.3333, 0.5, 0.4682], ["N", 0.5, 0.8333, 0.4682], ["N", 0.5, 0.3333, 0.4682], ["N", 0.6667, 0.6667, 0.4682], ["N", 0.8333, 1.0, 0.4682], ["N", 0.6667, 0.1667, 0.4682], ["N", 0.8333, 0.5, 0.4682], ["N", 0.0, 0.8333, 0.4682], ["N", 1.0, 0.3333, 0.4682], ["Ga", 0.1667, 0.6667, 0.427], ["Ga", 0.3333, 1.0, 0.427], ["Ga", 0.1667, 0.1667, 0.427], ["Ga", 0.3333, 0.5, 0.427], ["Ga", 0.5, 0.8333, 0.427], ["Ga", 0.5, 0.3333, 0.427], ["Ga", 0.6667, 0.6667, 0.427], ["Ga", 0.8333, 1.0, 0.427], ["Ga", 0.6667, 0.1667, 0.427], ["Ga", 0.8333, 0.5, 0.427], ["Ga", 0.0, 0.8333, 0.427], ["Ga", 1.0, 0.3333, 0.427], ["N", 0.0, 0.5, 0.4135], ["N", 0.1667, 0.8333, 0.4135], ["N", 0.0, 0.0, 0.4135], ["N", 0.1667, 0.3333, 0.4135], ["N", 0.3333, 0.6667, 0.4135], ["N", 0.3333, 0.1667, 0.4135], ["N", 0.5, 0.5, 0.4135], ["N", 0.6667, 0.8333, 0.4135], ["N", 0.5, 0.0, 0.4135], ["N", 0.6667, 0.3333, 0.4135], ["N", 0.8333, 0.6667, 0.4135], ["N", 0.8333, 0.1667, 0.4135], ["Ga", 0.0, 0.5, 0.3722], ["Ga", 0.1667, 0.8333, 0.3722], ["Ga", 0.0, 0.0, 0.3722], ["Ga", 0.1667, 0.3333, 0.3722], ["Ga", 0.3333, 0.6667, 0.3722], ["Ga", 0.3333, 0.1667, 0.3722], ["Ga", 0.5, 0.5, 0.3722], ["Ga", 0.6667, 0.8333, 0.3722], ["Ga", 0.5, 0.0, 0.3722], ["Ga", 0.6667, 0.3333, 0.3722], ["Ga", 0.8333, 0.6667, 0.3722], ["Ga", 0.8333, 0.1667, 0.3722], ["N", 0.1667, 0.6667, 0.3588], ["N", 0.3333, 1.0, 0.3588], ["N", 0.1667, 0.1667, 0.3588], ["N", 0.3333, 0.5, 0.3588], ["N", 0.5, 0.8333, 0.3588], ["N", 0.5, 0.3333, 0.3588], ["N", 0.6667, 0.6667, 0.3588], ["N", 0.8333, 1.0, 0.3588], ["N", 0.6667, 0.1667, 0.3588], ["N", 0.8333, 0.5, 0.3588], ["N", 0.0, 0.8333, 0.3588], ["N", 1.0, 0.3333, 0.3588], ["H", 0.3333, 1.0, 0.3373], ["H", 0.1667, 0.1667, 0.3373], ["H", 0.3333, 0.5, 0.3373], ["H", 0.5, 0.8333, 0.3373], ["H", 0.6667, 0.6667, 0.3373], ["H", 0.6667, 0.1667, 0.3373], ["H", 0.8333, 0.5, 0.3373], ["H", 0.0, 0.8333, 0.3373], ["H", 1.0, 0.3333, 0.3373], ["Ga", 0.0026, 0.5012, 0.0063], ["Ga", 0.1682, 0.8386, 0.9977], ["Ga", 0.9976, 0.0004, 0.9988], ["Ga", 0.1677, 0.3327, 0.9994], ["Ga", 0.3365, 0.6604, 0.998], ["Ga", 0.3307, 0.1726, 0.0021], ["Ga", 0.5092, 0.5064, 0.0003], ["Ga", 0.6673, 0.8358, 0.9987], ["Ga", 0.4953, 0.9987, 0.9961], ["Ga", 0.665, 0.3321, 0.0068], ["Ga", 0.8365, 0.6743, 0.9986], ["Ga", 0.8333, 0.1635, 0.9986], ["N", 0.1698, 0.6703, 0.0121], ["N", 0.3344, 0.0033, 0.0125], ["N", 0.1621, 0.1663, 0.0146], ["N", 0.3363, 0.4976, 0.0136], ["N", 0.4972, 0.8344, 0.012], ["N", 0.5026, 0.3369, 0.0151], ["N", 0.6723, 0.6729, 0.0141], ["N", 0.8322, 0.0001, 0.0139], ["N", 0.6642, 0.1638, 0.0123], ["N", 0.8339, 0.5019, 0.013], ["N", 0.0044, 0.8359, 0.0133], ["N", 0.9991, 0.333, 0.0135], ["Ga", 0.1699, 0.67, 0.0545], ["Ga", 0.3338, 1.0, 0.0538], ["Ga", 0.1648, 0.1659, 0.0548], ["Ga", 0.3336, 0.4997, 0.0543], ["Ga", 0.5001, 0.8337, 0.0533], ["Ga", 0.4985, 0.3341, 0.0559], ["Ga", 0.6676, 0.6684, 0.0545], ["Ga", 0.8333, 0.9989, 0.0542], ["Ga", 0.6658, 0.1632, 0.0545], ["Ga", 0.8335, 0.5023, 0.0557], ["Ga", 0.0013, 0.8348, 0.054], ["Ga", 0.0, 0.3311, 0.055], ["N", 0.0, 0.5, 0.0682], ["N", 0.1667, 0.8333, 0.0682], ["N", 0.0, 0.0, 0.0682], ["N", 0.1667, 0.3333, 0.0682], ["N", 0.3333, 0.6667, 0.0682], ["N", 0.3333, 0.1667, 0.0682], ["N", 0.5, 0.5, 0.0682], ["N", 0.6667, 0.8333, 0.0682], ["N", 0.5, 0.0, 0.0682], ["N", 0.6667, 0.3333, 0.0682], ["N", 0.8333, 0.6667, 0.0682], ["N", 0.8333, 0.1667, 0.0682], ["Ga", 0.0, 0.5, 0.1094], ["Ga", 0.1667, 0.8333, 0.1094], ["Ga", 0.0, 0.0, 0.1094], ["Ga", 0.1667, 0.3333, 0.1094], ["Ga", 0.3333, 0.6667, 0.1094], ["Ga", 0.3333, 0.1667, 0.1094], ["Ga", 0.5, 0.5, 0.1094], ["Ga", 0.6667, 0.8333, 0.1094], ["Ga", 0.5, 0.0, 0.1094], ["Ga", 0.6667, 0.3333, 0.1094], ["Ga", 0.8333, 0.6667, 0.1094], ["Ga", 0.8333, 0.1667, 0.1094], ["N", 0.1667, 0.6667, 0.1229], ["N", 0.3333, 1.0, 0.1229], ["N", 0.1667, 0.1667, 0.1229], ["N", 0.3333, 0.5, 0.1229], ["N", 0.5, 0.8333, 0.1229], ["N", 0.5, 0.3333, 0.1229], ["N", 0.6667, 0.6667, 0.1229], ["N", 0.8333, 1.0, 0.1229], ["N", 0.6667, 0.1667, 0.1229], ["N", 0.8333, 0.5, 0.1229], ["N", 0.0, 0.8333, 0.1229], ["N", 1.0, 0.3333, 0.1229], ["Ga", 0.1667, 0.6667, 0.1641], ["Ga", 0.3333, 1.0, 0.1641], ["Ga", 0.1667, 0.1667, 0.1641], ["Ga", 0.3333, 0.5, 0.1641], ["Ga", 0.5, 0.8333, 0.1641], ["Ga", 0.5, 0.3333, 0.1641], ["Ga", 0.6667, 0.6667, 0.1641], ["Ga", 0.8333, 1.0, 0.1641], ["Ga", 0.6667, 0.1667, 0.1641], ["Ga", 0.8333, 0.5, 0.1641], ["Ga", 0.0, 0.8333, 0.1641], ["Ga", 1.0, 0.3333, 0.1641], ["N", 0.0, 0.5, 0.1776], ["N", 0.1667, 0.8333, 0.1776], ["N", 0.0, 0.0, 0.1776], ["N", 0.1667, 0.3333, 0.1776], ["N", 0.3333, 0.6667, 0.1776], ["N", 0.3333, 0.1667, 0.1776], ["N", 0.5, 0.5, 0.1776], ["N", 0.6667, 0.8333, 0.1776], ["N", 0.5, 0.0, 0.1776], ["N", 0.6667, 0.3333, 0.1776], ["N", 0.8333, 0.6667, 0.1776], ["N", 0.8333, 0.1667, 0.1776], ["Ga", 0.0, 0.5, 0.2189], ["Ga", 0.1667, 0.8333, 0.2189], ["Ga", 0.0, 0.0, 0.2189], ["Ga", 0.1667, 0.3333, 0.2189], ["Ga", 0.3333, 0.6667, 0.2189], ["Ga", 0.3333, 0.1667, 0.2189], ["Ga", 0.5, 0.5, 0.2189], ["Ga", 0.6667, 0.8333, 0.2189], ["Ga", 0.5, 0.0, 0.2189], ["Ga", 0.6667, 0.3333, 0.2189], ["Ga", 0.8333, 0.6667, 0.2189], ["Ga", 0.8333, 0.1667, 0.2189], ["N", 0.1667, 0.6667, 0.2323], ["N", 0.3333, 1.0, 0.2323], ["N", 0.1667, 0.1667, 0.2323], ["N", 0.3333, 0.5, 0.2323], ["N", 0.5, 0.8333, 0.2323], ["N", 0.5, 0.3333, 0.2323], ["N", 0.6667, 0.6667, 0.2323], ["N", 0.8333, 1.0, 0.2323], ["N", 0.6667, 0.1667, 0.2323], ["N", 0.8333, 0.5, 0.2323], ["N", 0.0, 0.8333, 0.2323], ["N", 1.0, 0.3333, 0.2323], ["H", 0.3333, 1.0, 0.2538], ["H", 0.1667, 0.1667, 0.2538], ["H", 0.3333, 0.5, 0.2538], ["H", 0.5, 0.8333, 0.2538], ["H", 0.6667, 0.6667, 0.2538], ["H", 0.6667, 0.1667, 0.2538], ["H", 0.8333, 0.5, 0.2538], ["H", 0.0, 0.8333, 0.2538], ["H", 1.0, 0.3333, 0.2538], ["O", 0.1306, 0.8705, 0.6913], ["O", 0.412, 0.2602, 0.9098], ["Y", 0.2401, 0.7733, 0.7148], ["O", 0.8143, 0.2084, 0.8178], ["Y", 0.9557, 0.6103, 0.875], ["O", 0.2941, 0.3281, 0.7373], ["O", 0.3417, 0.214, 0.9651], ["Mg", 0.9522, 0.9105, 0.8876], ["O", 0.0156, 0.2743, 0.6873], ["O", 0.7148, 0.1457, 0.6885], ["Y", 0.3582, 0.3982, 0.9376], ["O", 0.4601, 0.1701, 0.6775], ["O", 0.0197, 0.3302, 0.7648], ["O", 0.8513, 0.646, 0.6899], ["Y", 0.195, 0.4922, 0.8799], ["O", 0.7715, 0.8615, 0.804], ["O", 0.4828, 0.7895, 0.803], ["Y", 0.8631, 0.1832, 0.7249], ["O", 0.4647, 0.1952, 0.7894], ["Mg", 0.4124, 0.0005, 0.7828], ["Mg", 0.6787, 0.9728, 0.8133], ["O", 0.6605, 0.8339, 0.9605], ["O", 0.0162, 0.0977, 0.7296], ["Y", 0.3334, 0.077, 0.9356], ["Y", 0.1265, 0.208, 0.7687], ["O", 0.0941, 0.0287, 0.7937], ["Mg", 0.7311, 0.7165, 0.7759], ["O", 0.8565, 0.6846, 0.9611], ["O", 0.8229, 0.1481, 0.6313], ["Y", 0.6422, 0.1779, 0.6479], ["O", 0.9071, 0.7275, 0.9038], ["O", 0.9922, 0.995, 0.9608], ["O", 0.8552, 0.9134, 0.6759], ["O", 0.0035, 0.421, 0.8572], ["Y", 0.8159, 0.5339, 0.73], ["O", 0.4815, 0.0002, 0.9566], ["O", 0.3183, 0.6266, 0.9604], ["Y", 0.3971, 0.3082, 0.655], ["O", 0.7332, 0.2882, 0.7397], ["O", 0.1686, 0.6117, 0.7961], ["Y", 0.0168, 0.6812, 0.6575], ["O", 0.876, 0.7045, 0.6274], ["O", 0.8752, 0.4837, 0.7974], ["O", 0.7605, 0.8731, 0.9036], ["Y", 0.6667, 0.9923, 0.9312], ["O", 0.69, 0.9592, 0.7264], ["Mg", 0.1541, 0.5356, 0.7567], ["O", 0.5378, 0.6401, 0.7621], ["O", 0.4385, 0.8985, 0.6867], ["Y", 0.6448, 0.9138, 0.6808], ["O", 0.6387, 0.8041, 0.6335], ["Y", 0.4697, 0.5868, 0.8129], ["Y", 0.6987, 0.262, 0.786], ["Mg", 0.3405, 0.8164, 0.6494], ["O", 0.8292, 0.154, 0.961], ["O", 0.9446, 0.7196, 0.8322], ["O", 0.1472, 0.3024, 0.6287], ["Y", 0.2664, 0.1038, 0.8223], ["O", 0.6399, 0.5242, 0.795], ["O", 0.5061, 0.5638, 0.9053], ["Mg", 0.314, 0.7509, 0.8217], ["O", 0.1569, 0.3257, 0.9615], ["O", 0.1423, 0.6346, 0.8999], ["O", 0.3038, 0.1401, 0.6268], ["Y", 0.6956, 0.6899, 0.9343], ["O", 0.592, 0.4579, 0.7284], ["O", 0.4939, 0.9811, 0.6295], ["O", 0.8352, 0.1655, 0.9043], ["O", 0.3609, 0.2627, 0.8537], ["Y", 0.5743, 0.7792, 0.874], ["O", 0.0539, 0.6299, 0.7431], ["Mg", 0.247, 0.0145, 0.6614], ["Y", 0.5212, 0.8315, 0.7572], ["Y", 0.1368, 0.4569, 0.6576], ["O", 0.5651, 0.6895, 0.6853], ["O", 0.1828, 0.8526, 0.9581], ["O", 0.1898, 0.8474, 0.6325], ["Y", 0.0408, 0.7134, 0.7882], ["O", 0.6084, 0.0403, 0.7807], ["Mg", 0.4492, 0.6176, 0.651], ["O", 0.3853, 0.9429, 0.7438], ["Mg", 0.0136, 0.8447, 0.9407], ["O", 0.2655, 0.8973, 0.8108], ["Mg", 0.2171, 0.1712, 0.8837], ["O", 0.1277, 0.016, 0.9128], ["O", 0.3212, 0.4421, 0.6785], ["Y", 0.5324, 0.1096, 0.7139], ["O", 0.9955, 0.5003, 0.6316], ["Y", 0.988, 0.1209, 0.6544], ["O", 0.6068, 0.6061, 0.8484], ["O", 0.3187, 0.646, 0.6303], ["Mg", 0.7515, 0.5566, 0.8281], ["Mg", 0.9477, 0.9122, 0.8225], ["O", 0.1793, 0.3127, 0.9026], ["O", 0.1781, 0.6496, 0.6766], ["Y", 0.4446, 0.5447, 0.7189], ["Y", 0.7274, 0.6871, 0.6575], ["O", 0.3259, 0.648, 0.735], ["Y", 0.0039, 0.1685, 0.9341], ["O", 0.741, 0.4294, 0.8634], ["O", 0.6404, 0.3483, 0.6295], ["Y", 0.7827, 0.2115, 0.8645], ["O", 0.6531, 0.9863, 0.8543], ["O", 0.0701, 0.0234, 0.8548], ["O", 0.3495, 0.6301, 0.8494], ["O", 0.8842, 0.7392, 0.7518], ["Y", 0.009, 0.4037, 0.811], ["Y", 0.9659, 0.8888, 0.7127], ["Y", 0.296, 0.7584, 0.9332], ["O", 0.1751, 0.1365, 0.6745], ["O", 0.3039, 0.3641, 0.7967], ["O", 0.4761, 0.8451, 0.9067], ["Y", 0.4739, 0.3784, 0.768], ["Mg", 0.1734, 0.2531, 0.7043], ["O", 0.5168, 0.5112, 0.6313], ["Y", 0.5369, 0.419, 0.8764], ["O", 0.5427, 0.517, 0.963]]}, "definitions": "The barrier for holes is the channel's valence edge less the insulator's, and that for electrons is the insulator's conduction edge less the channel's. By our own rule, the glass's valence edge passes over one filled level for every 20 anions, which in oxides usually puts it 0.2 to 0.7 eV under the highest, and with nitrogen can put it further. Its conduction edge passes over up to as many empty levels that are spread over fewer than ten atoms.", "run_times": ["r²SCAN and HSE06 on the channel's crystal (4 atoms): 11 s on 16 vCPUs (Intel Xeon).", "melt, quench and vibrations of the glass with PET-MAD, 6 runs (101 atoms): 1,499 to 1,722 s each on 4 vCPUs (AMD EPYC).", "r²SCAN relaxation of the glass in the DFT code, 6 runs (101 atoms): 136 to 743 s each on 16 vCPUs (AMD EPYC, Intel Xeon).", "levels of the glass in the DFT code, once with HSE06 and twice with dielectric-dependent PBE0, 6 runs (101 atoms): 193 to 607 s each on 16 vCPUs (AMD EPYC, Intel Xeon).", "melt and quench of the insulator on the channel with PET-MAD, 10 runs (285 atoms): 674 to 2,874 s each on 16 vCPUs (AMD EPYC, Intel Xeon).", "r²SCAN relaxation of the stack in the DFT code, 10 runs (375 atoms): 309 to 876 s each on 16 vCPUs (AMD EPYC, Intel Xeon)."]}